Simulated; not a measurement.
{"formula": "SnSb3Se6", "space_group": "P2_1/m", "property": "band gap", "method": {"name": "HSE06, without phonons or spin–orbit coupling, but for the values that name the coupling", "program": "dft", "known_error": "In our tests HSE06 closed several narrow gaps, of up to 0.3 eV, and an optical one of 0.75 eV. A zero can also be false where the real crystal has a lower symmetry."}, "notes": ["The calculation keeps the crystal's symmetry, so it could miss a gap that needs orbitals or charges to order, or atoms to pair."], "caution": "The crystal's structure or ground state is in some doubt; see the notes after the results.", "structure": {"cell": {"a": 11.835, "b": 3.934, "c": 12.403, "beta": 107.55}, "sites": [["Sn", "2e", 0.1711, 0.25, 0.4837], ["Sb", "2e", 0.3519, 0.25, 0.9494], ["Sb", "2e", 0.587, 0.25, 0.6411], ["Sb", "2e", 0.9455, 0.25, 0.1751], ["Se", "2e", -0.0079, 0.25, 0.6274], ["Se", "2e", 0.1324, 0.25, 0.9861], ["Se", "2e", 0.246, 0.25, 0.2883], ["Se", "2e", 0.567, 0.25, 0.8829], ["Se", "2e", 0.6113, 0.25, 0.4346], ["Se", "2e", 0.7431, 0.25, 0.2217]], "relaxed_in": "r²SCAN+rVV10", "starting_structure": "a calculated one from the Alexandria database"}, "values": {"band_gap_eV": 0.0, "band_gap_with_spin_orbit_eV": 0.0}, "ground_state": {"method": "r²SCAN+rVV10", "program": "dft", "energy_above_hull_meV_per_atom": 59, "band_gap_eV": 0.0, "band_gap_with_spin_orbit_eV": 0.0, "magnetic_order": "none"}, "notes_on_the_results": {"notes": ["When HSE06 is made self-consistent with spin–orbit coupling, there is still no gap.", "The remaining notes are on the crystal's structure and ground state.", "Started from a learned potential's guess instead, DFT relaxes the crystal into another form, with space group P2_1/m and 27.67 Å³ per atom, which is 16 meV per atom lower, and which the energy above the hull doesn't count."]}, "run_times": {"this_property": ["HSE06 single point with band energies (20 atoms, 36 k-points, bands at 11 k-points): 72 s on 32 vCPUs (AMD EPYC).", "r²SCAN+SOC single point with band energies (20 atoms, 56 k-points, with a search for the band edges over many further k-points): 90 s on 16 vCPUs (AMD EPYC).", "HSE06+SOC single point with band energies (20 atoms, 36 k-points, bands at 4 k-points): 23 min on 8 vCPUs (AMD EPYC).", "r²SCAN single point (20 atoms, 18 k-points): 21 s on 4 vCPUs (AMD EPYC).", "r²SCAN single point (20 atoms, 168 k-points): 25 s on 16 vCPUs (AMD EPYC).", "r²SCAN single point with band energies (20 atoms, 90 k-points, bands at 156 k-points): 54 s on 16 vCPUs (AMD EPYC).", "Together these used 4.5 vCPU-hours."]}}